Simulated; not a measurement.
{"property": "hyperfine couplings of a paramagnetic defect, as ESR and ENDOR would see them", "host": "rutile GeO₂", "formula": "GeO2", "defect": "Fe on a site of Ge", "symbol": "Fe_Ge", "charge": -1, "spin_S": "5/2", "method": "Every coupling is calculated by DFT, and not measured, in the plane-wave PAW program VASP 6.6.1 (a patched build), with the tensors as in Szász, Hornos, Marsman and Gali (Phys. Rev. B 88, 075202). Each is under its method's name: the screened hybrid HSE06; DD-PBE0, an unscreened hybrid with a share of 1/ε∞ = 0.249 of exact exchange (with ε∞ from r²SCAN in our DFT code); the meta-GGA r²SCAN; or the GGA PBEsol. With less exact exchange a trapped carrier tends to spread further. The cell has 144 sites, on r²SCAN's lattice from our DFT code, with the Γ point alone, a cutoff of 400 eV and the PAW files Fe_pv, Ge_d_GW and O. The starting structure and the spin came from an earlier search over sites, shapes and spins, in r²SCAN and HSE06 in our DFT code. HSE06 relaxed it at that spin, aiming at forces under 0.05 eV/Å. Each method was then made self-consistent at that one structure and spin, from HSE06's orbitals. The contact term includes VASP's perturbative term for the core's polarisation at Fe and O, which VASP finds with a GGA's potential in every method. It leaves out the frozen core's polarisation at Ge. No zero-field splitting is given, since this method can't give one for spins on heavier atoms or on separate anions. The calculation is scalar-relativistic, with no spin–orbit coupling, and so has no g shift and no orbital term. It has no vibrations either. Nuclear spins, moments and abundances are from EasySpin's table, after Stone (IAEA INDC(NDS)-0658 and 0650).", "lab_check": "For transition-metal guests' own nuclei, the method missed its check against 28 measured couplings: HSE06's median error in a coupling's size was 39%, with 8 within 30%. DD-PBE0's was 39%, r²SCAN's 51% and PBEsol's 48%. Even the 16 d³ and d⁵ ions of V to Fe, which have little orbital moment, were all too small in size in HSE06, by 30 to 57%. The 5 d⁷ and d⁸ ions of Co, Ni and Cu, whose orbital term is left out, were all too large, by 15 to 216%. For nuclei other than transition-metal guests' own, the method passed its check against 73 measured couplings of 45 centres: HSE06's median error in a coupling's size was 7%, with 65 within 30%. DD-PBE0's was 7%, r²SCAN's 10% and PBEsol's 19%. HSE06's median error in 16 measured quadrupole couplings' sizes was 8%, and 58 of 71 centres had the point group of their source's model. Signs weren't checked, and many of the measured values were read from abstracts or from others' tables. Another 8 measured centres have no finished calculation.", "known_error": "In tests in HSE06 on a few centres, the largest coupling of the atom with the most spin changed by up to 7% in a cell twice as large (5 centres, in SiC, AlN, Si₃N₄ and HfO₂), by up to 3% with a higher cutoff and finer grids (9 centres), and by under 1% when relaxed further (10). In the first two of those tests, weaker couplings changed by up to 11% and 6%. All of those were at the Γ point. For five more centres in smaller cells of InGaZnO₄, In₂O₃ and ZnO, three of them at a mean-value point, the higher cutoff and finer grids changed none by over 4%. In narrower gaps the spin reaches further, and the errors are larger: for Se⁺ in Si, in PBEsol, 512 sites on a mesh changed the nearest Si's coupling by about 20%, and a weaker one by over a factor of two. Each PAW file was tested on a few small radicals or free ions, against all-electron X2C in PySCF in the same functional, with the coupling's operator by our own code. Each isotope below has VASP's error in a for the worst test with s-like spin, and for the worst with pure p or d spin, whose a comes from polarisation alone, where there was such a test. Those errors are percentages of the all-electron HSE06 value, and a positive one lies on the side away from zero. With p or d spin, much of r²SCAN's and PBEsol's difference from HSE06 in a is this error in the core's treatment, so b and the atoms' spins compare the functionals more fairly. The field gradients weren't tested in that way. Quadrupole couplings of B, Zn, Ga, Ge and In may be somewhat off. Searching 47 defects again, with three times the random moves, found a state that was over 0.1 eV lower at 5 of their 154 stable charges (3%), all in oxides.", "definitions": "Couplings are for H = S·A·I, with the state's whole spin S, and include the sign of the isotope's magnetic moment. The isotropic part a is the contact term. The axial part b is half of the dipolar principal value of largest size, so an axial tensor has a + 2b along its axis and a − b across it. At g = 2, 28.0 MHz splits a line by 1 mT. Vzz is the electric field gradient's principal value of largest size, and η is |Vxx − Vyy|/|Vzz|. In the methods other than HSE06, b and Vzz are from the principal values whose axes lie nearest to HSE06's. An atom's spin is the net spin, in electrons, of all the space that is nearer to it than to any other atom, so a vacancy's is shared among its neighbours. The parts by angular momentum are those within its PAW sphere, which misses much of a diffuse orbital and can take in some of a neighbour's. Places are in Å from the defect's middle. They and the axes are in the Cartesian frame of the primitive cell below. A small v is a vacancy.", "notes": ["Spin lies in the d shell of Fe. Except in high-spin d⁵ and octahedral d³, the missing orbital term can change its couplings by up to a factor of three, or even their sign."], "structure_in_HSE06": {"in_words": "One Fe lies on a 6-fold site of Ge, with 6 O at 1.96 to 1.99 Å.", "atoms_as_element_x_y_z_spin": ["Fe 0.00 0.00 0.00 4.31", "O 0.88 -0.88 1.52 0.11", "O 0.88 -0.88 -1.52 0.11", "O -0.88 0.88 -1.52 0.11", "O -0.88 0.88 1.52 0.11", "O -1.41 -1.41 0.00 0.08", "O 1.41 1.41 0.00 0.08"]}, "spin_on_all_atoms_by_element": {"HSE06": {"Fe": 4.31, "Ge": 0.03, "O": 0.66}, "DD-PBE0": {"Fe": 4.31, "Ge": 0.03, "O": 0.66}, "r²SCAN": {"Fe": 4.2, "Ge": 0.04, "O": 0.76}, "PBEsol": {"Fe": 4.05, "Ge": 0.06, "O": 0.89}}, "isotopes": {"⁵⁷Fe": {"I": "1/2", "γ/2π_MHz/T": 1.379, "natural_abundance_percent": 2.119, "tests_on_radicals": {"with pure d spin": {"all_electron_a_in_HSE06_MHz": -40.0, "VASP's_error_percent": {"HSE06": -3, "r²SCAN": 23, "PBEsol": 2}}}}, "¹⁷O": {"I": "5/2", "γ/2π_MHz/T": -5.774, "Q_barn": -0.0256, "natural_abundance_percent": 0.038, "tests_on_radicals": {"with s-like spin": {"all_electron_a_in_HSE06_MHz": -275, "VASP's_error_percent": {"HSE06": 3, "r²SCAN": 15, "PBEsol": 6}}, "with pure p spin": {"all_electron_a_in_HSE06_MHz": -58.8, "VASP's_error_percent": {"HSE06": 5, "r²SCAN": 69, "PBEsol": 19}}, "VASP's_error_in_b_in_HSE06_percent": 2}}, "⁷³Ge": {"I": "9/2", "γ/2π_MHz/T": -1.49, "Q_barn": -0.19, "natural_abundance_percent": 7.73, "tests_on_radicals": {"with s-like spin": {"all_electron_a_in_HSE06_MHz": -209, "VASP's_error_percent": {"HSE06": -3, "r²SCAN": -4, "PBEsol": 0}}, "with pure p spin": {"all_electron_a_in_HSE06_MHz": -60.2, "VASP's_error_percent": {"HSE06": -12, "r²SCAN": -18, "PBEsol": 1}}, "VASP's_error_in_b_in_HSE06_percent": -1}}}, "about_the_shells": "No symmetry was imposed on the runs. The approximate point group has those of the crystal's operations that keep the nearby atoms within 0.07 Å (0.2 Å in a flexible network, if its bonds match), and the main spins and their couplings within 15%, in HSE06 or on a mesh if one was run. Spins and tensors are averaged over it, since the supercell and its k-point often have less symmetry than the defect. Where they split like nuclei by more than that, the group found is too low. A shell is the nuclei of one element that lie about as far from the defect's middle and whose principal values match within about 5% of the largest, by symmetry or by chance. Its values are their mean, and its place, neighbours and axis are those of one of them. Only the defect's own atoms, those with the most spin and the most strongly coupled are given, and none that lies nearly as close to the defect's image in the next cell. The values are for one frozen structure, whose spin can be gathered on fewer atoms than ESR finds. A real centre that hops or tunnels between like distortions shows their average, and one on another of the host's sites may differ.", "approximate_point_group": "D2h", "shells": [{"nucleus": "⁵⁷Fe", "count": 1, "role": "the defect's own and the one with the most spin in HSE06", "place_Å": "0.00 0.00 0.00", "neighbours": "6 O at 1.96 to 1.99 Å", "spin_on_each_atom": {"HSE06": 4.308, "DD-PBE0": 4.307, "r²SCAN": 4.199, "PBEsol": 4.048}, "spin_in_its_sphere_in_HSE06": {"s": 0.013, "p": 0.017, "d": 4.249}, "isotropic_a_MHz": {"HSE06": -20.7, "DD-PBE0": -20.7, "r²SCAN": -16.7, "PBEsol": -16.3}, "core's_part_of_a_in_HSE06_MHz": -30.0, "axial_b_MHz": {"HSE06": -0.05, "DD-PBE0": -0.05, "r²SCAN": -0.12, "PBEsol": -0.26}, "principal_values_in_HSE06_MHz": [-20.8, -20.6, -20.6]}, {"nucleus": "¹⁷O", "count": 2, "place_Å": "-1.41 -1.41 0.00", "from_the_nearest_atom_with_the_most_spin_Å": 1.99, "neighbours": "2 Ge at 1.83 Å and 1 Fe at 1.99 Å", "spin_on_each_atom": {"HSE06": 0.082, "DD-PBE0": 0.082, "r²SCAN": 0.092, "PBEsol": 0.101}, "spin_in_its_sphere_in_HSE06": {"s": 0.009, "p": 0.062}, "isotropic_a_MHz": {"HSE06": -16.1, "DD-PBE0": -16.1, "r²SCAN": -18.0, "PBEsol": -18.0}, "core's_part_of_a_in_HSE06_MHz": 1.92, "axial_b_MHz": {"HSE06": -2.26, "DD-PBE0": -2.26, "r²SCAN": -2.23, "PBEsol": -1.97}, "principal_values_in_HSE06_MHz": [-20.6, -14.7, -13.0], "axis_of_b_in_HSE06": "0.71 0.71 0.00", "quadrupole_coupling_eQVzz/h_MHz": {"HSE06": 6.88, "DD-PBE0": 6.87, "r²SCAN": 6.67, "PBEsol": 6.6}, "η_in_HSE06": 0.51}, {"nucleus": "¹⁷O", "count": 4, "place_Å": "0.88 -0.88 1.52", "from_the_nearest_atom_with_the_most_spin_Å": 1.96, "neighbours": "2 Ge at 1.84 to 1.85 Å and 1 Fe at 1.96 Å", "spin_on_each_atom": {"HSE06": 0.108, "DD-PBE0": 0.108, "r²SCAN": 0.123, "PBEsol": 0.141}, "spin_in_its_sphere_in_HSE06": {"s": 0.008, "p": 0.083}, "isotropic_a_MHz": {"HSE06": -13.3, "DD-PBE0": -13.3, "r²SCAN": -15.1, "PBEsol": -13.1}, "core's_part_of_a_in_HSE06_MHz": 2.77, "axial_b_MHz": {"HSE06": -2.54, "DD-PBE0": -2.54, "r²SCAN": -2.56, "PBEsol": -2.24}, "principal_values_in_HSE06_MHz": [-18.4, -12.2, -9.35], "axis_of_b_in_HSE06": "0.41 -0.41 0.82", "quadrupole_coupling_eQVzz/h_MHz": {"HSE06": 6.39, "DD-PBE0": 6.38, "r²SCAN": 6.11, "PBEsol": 5.92}, "η_in_HSE06": 0.92}, {"nucleus": "¹⁷O", "count": 2, "place_Å": "-3.09 -3.09 0.00", "from_the_nearest_atom_with_the_most_spin_Å": 4.37, "neighbours": "3 Ge at 1.87 to 1.89 Å", "spin_on_each_atom": {"HSE06": 0.005, "DD-PBE0": 0.005, "r²SCAN": 0.007, "PBEsol": 0.008}, "spin_in_its_sphere_in_HSE06": {"s": 0.001, "p": 0.004}, "isotropic_a_MHz": {"HSE06": -1.55, "DD-PBE0": -1.55, "r²SCAN": -2.11, "PBEsol": -2.81}, "core's_part_of_a_in_HSE06_MHz": 0.11, "axial_b_MHz": {"HSE06": -0.27, "DD-PBE0": -0.27, "r²SCAN": -0.29, "PBEsol": -0.29}, "principal_values_in_HSE06_MHz": [-2.1, -1.29, -1.27], "axis_of_b_in_HSE06": "0.71 0.71 0.00", "quadrupole_coupling_eQVzz/h_MHz": {"HSE06": 7.72, "DD-PBE0": 7.71, "r²SCAN": 7.55, "PBEsol": 7.52}, "η_in_HSE06": 0.08}, {"nucleus": "⁷³Ge", "count": 2, "place_Å": "0.00 0.00 2.87", "from_the_nearest_atom_with_the_most_spin_Å": 2.87, "neighbours": "6 O at 1.84 to 1.93 Å", "spin_on_each_atom": {"HSE06": 0.003, "DD-PBE0": 0.003, "r²SCAN": 0.004, "PBEsol": 0.005}, "spin_in_its_sphere_in_HSE06": {"s": 0.001, "p": 0.002}, "isotropic_a_MHz": {"HSE06": -0.75, "DD-PBE0": -0.77, "r²SCAN": -0.99, "PBEsol": -1.39}, "axial_b_MHz": {"HSE06": -0.12, "DD-PBE0": -0.12, "r²SCAN": -0.12, "PBEsol": -0.12}, "principal_values_in_HSE06_MHz": [-0.99, -0.67, -0.6], "axis_of_b_in_HSE06": "0.00 0.00 1.00", "quadrupole_coupling_eQVzz/h_MHz": {"HSE06": -25.0, "DD-PBE0": -25.0, "r²SCAN": -23.4, "PBEsol": -22.6}, "η_in_HSE06": 0.36}, {"nucleus": "⁷³Ge", "count": 4, "place_Å": "2.19 -2.19 1.45", "from_the_nearest_atom_with_the_most_spin_Å": 3.42, "neighbours": "6 O at 1.85 to 1.93 Å", "spin_on_each_atom": {"HSE06": 0.003, "DD-PBE0": 0.003, "r²SCAN": 0.003, "PBEsol": 0.005}, "spin_in_its_sphere_in_HSE06": {"s": 0.001, "p": 0.001, "d": 0.001}, "isotropic_a_MHz": {"HSE06": -0.68, "DD-PBE0": -0.68, "r²SCAN": -0.98, "PBEsol": -1.34}, "axial_b_MHz": {"HSE06": -0.09, "DD-PBE0": -0.09, "r²SCAN": -0.09, "PBEsol": -0.1}, "principal_values_in_HSE06_MHz": [-0.87, -0.61, -0.56], "axis_of_b_in_HSE06": "-0.70 0.70 -0.13", "quadrupole_coupling_eQVzz/h_MHz": {"HSE06": 11.7, "DD-PBE0": 11.7, "r²SCAN": 10.9, "PBEsol": 10.8}, "η_in_HSE06": 0.43}, {"nucleus": "¹⁷O", "count": 8, "place_Å": "-3.08 1.37 2.88", "from_the_nearest_atom_with_the_most_spin_Å": 4.44, "neighbours": "3 Ge at 1.87 to 1.90 Å", "spin_on_each_atom": {"HSE06": 0.003, "DD-PBE0": 0.003, "r²SCAN": 0.004, "PBEsol": 0.006}, "spin_in_its_sphere_in_HSE06": {"p": 0.003}, "isotropic_a_MHz": {"HSE06": -0.38, "DD-PBE0": -0.37, "r²SCAN": -0.5, "PBEsol": -0.52}, "core's_part_of_a_in_HSE06_MHz": 0.09, "axial_b_MHz": {"HSE06": -0.23, "DD-PBE0": -0.23, "r²SCAN": -0.27, "PBEsol": -0.3}, "principal_values_in_HSE06_MHz": [-0.85, -0.15, -0.13], "axis_of_b_in_HSE06": "0.74 -0.24 -0.63", "quadrupole_coupling_eQVzz/h_MHz": {"HSE06": 8.07, "DD-PBE0": 8.06, "r²SCAN": 7.89, "PBEsol": 7.84}, "η_in_HSE06": 0.13}, {"nucleus": "⁷³Ge", "count": 4, "place_Å": "-2.21 -2.21 1.43", "from_the_nearest_atom_with_the_most_spin_Å": 3.44, "neighbours": "6 O at 1.83 to 1.92 Å", "spin_on_each_atom": {"HSE06": 0.003, "DD-PBE0": 0.003, "r²SCAN": 0.003, "PBEsol": 0.004}, "spin_in_its_sphere_in_HSE06": {"s": 0.001, "p": 0.002, "d": 0.001}, "isotropic_a_MHz": {"HSE06": -0.6, "DD-PBE0": -0.6, "r²SCAN": -0.97, "PBEsol": -1.69}, "axial_b_MHz": {"HSE06": -0.1, "DD-PBE0": -0.1, "r²SCAN": -0.1, "PBEsol": -0.1}, "principal_values_in_HSE06_MHz": [-0.79, -0.52, -0.48], "axis_of_b_in_HSE06": "-0.53 -0.53 0.67", "quadrupole_coupling_eQVzz/h_MHz": {"HSE06": 27.0, "DD-PBE0": 27.1, "r²SCAN": 25.6, "PBEsol": 25.0}, "η_in_HSE06": 0.62}], "agreement_between_methods": {"about": "Each is against HSE06. The overlap is 1 − Σ|s − s′|/Σ(|s| + |s′|) over all atoms, and is 1 where their spins are the same. The counts and the mean are over the shells above that have a principal value of 5 MHz or more in HSE06, and the mean is of the changes' sizes, in the principal value whose axis lies nearest to that of HSE06's largest. DD-PBE0 has nearly HSE06's share of exact exchange in this host, so their agreement is little test.", "DD-PBE0": {"overlap_of_the_atoms'_spins": 1.0, "shells_with_the_same_sign_of_a": "3 of 3", "same_strongest_shell": true, "mean_change_in_the_largest_principal_value_percent": 0}, "r²SCAN": {"overlap_of_the_atoms'_spins": 0.98, "shells_with_the_same_sign_of_a": "3 of 3", "same_strongest_shell": false, "mean_change_in_the_largest_principal_value_percent": 12}, "PBEsol": {"overlap_of_the_atoms'_spins": 0.95, "shells_with_the_same_sign_of_a": "3 of 3", "same_strongest_shell": false, "mean_change_in_the_largest_principal_value_percent": 10}}, "host_crystal": {"space_group": "P4_2/mnm", "primitive_cell_Å": ["0.0000 0.0000 2.8701", "4.4116 0.0000 0.0000", "0.0000 4.4116 0.0000"], "supercell_matrix": [[3, 0, 2], [-3, 2, 0], [-3, 0, 2]], "nearest_image_Å": 12.3}, "run_times": ["a rough start in PBEsol or PBEsol+U, an HSE06 relaxation, and the couplings in HSE06 and then in the three other methods, in VASP (144 atoms): 3,220 s on 16 vCPUs (Intel Xeon)."]}